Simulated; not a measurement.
{"formula": "PtIn2", "space_group": "Fm-3m", "property": "core-level binding energy in X-ray photoemission", "of": {"line": "Pt 4f7/2"}, "method": {"name": "HSE06 without the valence electrons' spin–orbit coupling, with a core electron lifted to the Fermi level on one atom in a supercell of 24 atoms, and the valence electrons relaxed (ΔSCF)", "program": "dft", "known_error": "In our tests without moments, this calculation in HSE06 put 15 measured lines of elements past Ti too low by 0.4 to 2.8 eV, so only differences between one element's crystals should be set against measurements."}, "notes": ["The energies are the calculation's own, with no measured line to set their scale. In the supercell, the DFT code's search for a lower state of the electrons was off. Satellites, vibrations and surfaces are left out."], "structure": {"cell": {"a": 6.404}, "sites": [["Pt", "4a", 0, 0, 0], ["In", "8c", 0.25, 0.25, 0.25]], "relaxed_in": "r²SCAN", "starting_structure": "a measured one from the Crystallography Open Database"}, "values": {"binding_energy_from_the_fermi_level_eV": 70.55, "counted_from": "the Fermi level"}, "ground_state": {"method": "r²SCAN", "program": "dft", "energy_above_hull_meV_per_atom": 0, "magnetic_order": "none"}, "notes_on_the_results": {"notes": ["The same calculation in plain r²SCAN gives 71.66 eV. Part of that difference is the core's own, and alike in all of the element's crystals."]}, "run_times": {"this_property": ["HSE06 single point (3 atoms, 8×8×8 k-mesh): 19 s on 16 vCPUs (AMD EPYC).", "HSE06 ΔSCF core-level binding energy from a ground state and a spin-polarised core-hole run (24 atoms, 4×4×4 k-mesh): 9.2 min on 16 vCPUs (AMD EPYC).", "r²SCAN single point (3 atoms, 8×8×8 k-mesh): 5 s on 4 vCPUs (AMD EPYC).", "r²SCAN ΔSCF core-level binding energy from a ground state and a spin-polarised core-hole run (24 atoms, 4×4×4 k-mesh): 30 s on 16 vCPUs (AMD EPYC).", "Together these used 2.7 vCPU-hours."]}}